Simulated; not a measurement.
{"step": "NH2NH* → NH2N* + H*", "face": "Mo(111)", "about": "Part of a network of reactions for the thermal atomic layer deposition of Mo on itself. The slab was cut from the crystal at rev-vdW-DF2's lattice (a = 3.149 Å), and is 9.7 Å thick, with its lowest 50% of atoms held. In rev-vdW-DF2 its surface energy is 8% above that of the lowest face that was tried, (110). In rev-vdW-DF2's tests of this slab with Cl, CO and an adatom, a finer k-mesh than the energies' moved an energy of adsorption by up to 0.03 eV (1.5%), a wider cell (where the site was the same) by 0.010 eV (0.6%), and more held layers by 0.06 eV (3.7%), where the percentages are of those energies' mean size.", "method": "Plane-wave PAW DFT in our DFT code. rev-vdW-DF2 made the structures and vibrations, from starts that learned potentials proposed, and r²SCAN+rVV10, optB88-vdW and RPBE are single points on those structures. optB88-vdW is close kin to rev-vdW-DF2, so their agreement shows little, and RPBE has no dispersion, so it binds large fragments too weakly. A star marks what is adsorbed. Each fragment is alone in its cell on a clean face, where a film that grows is crowded and rough. Energies are electronic, with no zero-point energy unless they say so. The slab is Mo84, with its lowest 42 atoms held, in a cell of 1.20 nm² by 25 Å, with a dipole correction. Its k-mesh is 2×2 shifted for structures and 3×3 shifted for energies, which are extrapolated from a Gaussian smearing of 0.2 eV. Each energy had a search for lower electronic states. rev-vdW-DF2's also tested for a magnet, and the other methods have spin only where it found one. Wavenumbers are with the slab held still, so by the reduced mass the stretch of a bond to one of its atoms is too low, by up to about half where that atom is much the lighter. Reactants and products are each at their lowest found, and apart, from runs that aren't among those timed here. Atoms count as bonded within 1.22 times the sum of their covalent radii plus 0.1 Å, and hollows of different stacking aren't told apart.", "search": "The learned potential PET-MAD began 18 scans and 40 guesses with the bonds half made, and refined the lowest, which it also tried at 24 other places. Another learned potential climbed from 32 copies of the lowest tops. DFT tried 3 of the lowest paths, and a lower one may exist. Moves between sites and conformers are taken to be faster than the step. One calculator jumped between all these structures, which is the likely cause of any warning on its trajectory's energy.", "known_errors": ["Against 15 barriers of small molecules on Ru, Rh, Ir and NiAl, derived from measurements (three are those of functionals that match molecular beams, one of them RPBE), the mean absolute error was 0.41 eV (46% of the mean size) in rev-vdW-DF2, 0.50 (55%) in r²SCAN+rVV10, 0.35 (39%) in optB88-vdW and 0.16 (18%) in RPBE. On average rev-vdW-DF2 put the 7 from the gas 0.56 eV (77%) too low, the 5 splittings on the surface 0.29 eV (31%) too low and the 3 recombinations 0.28 eV (22%) too high. In rev-vdW-DF2, 29 differences between them of over 0.2 eV (0.87 on average) were 58% off, and 86% had the right sign. So rev-vdW-DF2 missed our pass mark (0.2 eV and 25%, with differences under 50% off and 85% right in sign). RPBE met it. Trends between faces are barely tested. No measured case had a halogen, a precursor or a large ligand, or was on Mo or a silicide.", "A random 162 steps were searched again on PET-MAD alone, about three times as hard and from another seed. In rev-vdW-DF2 its top was over 0.1 eV lower (about 14% of a typical barrier) in 24, and that much higher in 11. Only 10 of the lower ones were converged saddles that lead to the products, and those were at most 0.5 eV lower.", "As a test of the program alone, VASP made r²SCAN+rVV10 single points on the same structures for 1099 steps of smaller fragments without spin. Its barriers differed from our DFT code's by a mean 0.004 eV (0.6% of their mean size), and by at most 0.03."], "outcome": "The top is a saddle that was converged on DFT's forces, with a negative curvature along its mode. DFT relaxations from its two sides gave the structures before and after it. Those could stop at 0.05 eV/Å, so either may be a shelf and no true minimum.", "top_above_the_reactants_eV": {"rev-vdW-DF2": 1.05, "r²SCAN+rVV10": 1.12, "optB88-vdW": 1.17, "RPBE": 1.25, "range": "0.20 eV, 17% of their mean size (0.12 eV without RPBE)"}, "reaction_energy_eV": {"rev-vdW-DF2": -0.33, "r²SCAN+rVV10": -0.33, "optB88-vdW": -0.27, "RPBE": -0.13, "range": "0.20 eV, 75% of their mean size (0.06 eV without RPBE)", "signs": "agree"}, "rates": {"about": "By transition-state theory, at kT/h over the highest in free energy of the top and the two sides, with no tunnelling, diffusion or count of equivalent paths. Where two fragments meet, a constant is per site, and is to be multiplied by both coverages. The adsorbate's atoms vibrate harmonically on a rigid slab, with imaginary modes and those under 50 cm⁻¹ raised to that, which understates the entropy of what is loosely bound.", "°C": [200, 300, 400], "forward": {"rev-vdW-DF2_zero_point_change_to_the_top_eV": -0.21, "rev-vdW-DF2_prefactor_over_the_top_at_300_°C_per_s": "6.6e+12", "log10_rate_constant_per_s": {"rev-vdW-DF2": [3.7, 5.4, 6.5], "r²SCAN+rVV10": [3.0, 4.8, 6.1], "optB88-vdW": [2.4, 4.3, 5.6], "RPBE": [1.6, 3.6, 5.0], "range": [2.1, 1.8, 1.5], "range_without_RPBE": [1.3, 1.1, 0.9]}}, "backward": {"rev-vdW-DF2_zero_point_change_to_the_top_eV": -0.05, "rev-vdW-DF2_prefactor_over_the_top_at_300_°C_per_s": "8.2e+12", "log10_rate_constant_per_s": {"rev-vdW-DF2": [-1.3, 1.2, 3.0], "r²SCAN+rVV10": [-2.0, 0.6, 2.5], "optB88-vdW": [-2.0, 0.7, 2.5], "RPBE": [-1.4, 1.2, 2.9], "range": [0.7, 0.6, 0.5], "range_without_RPBE": [0.7, 0.6, 0.5]}}}, "in_rev-vdW-DF2": {"apart": {"NH2NH*": "N to 2 Mo; N to 1 Mo", "H*": "H to 2 Mo", "NH2N*": "N to 4 Mo; N to 1 Mo"}, "along_the_path": {"before": {"eV_against_the_top_on_the_structures_mesh": -0.58, "parting_N1–H2_Å": 1.02, "bonded": "N to 2 Mo; N to 1 Mo"}, "top": {"eV_against_the_top_on_the_structures_mesh": 0.0, "parting_N1–H2_Å": 1.26, "bonded": "N to 4 Mo; H to 1 Mo; N to 1 Mo"}, "after": {"eV_against_the_top_on_the_structures_mesh": -1.49, "parting_N1–H2_Å": 2.99, "bonded": "N to 4 Mo; H to 2 Mo; N to 1 Mo"}}, "at_the_top": {"bonds_to_the_slab_Å": {"N1–Mo(s)": [2.11, 2.19, 2.31, 2.62], "H2–Mo(s)": [2.03], "N3–Mo(s)": [2.28]}, "own_bonds_Å": {"N1–H2": 1.26, "N1–N3": 1.46, "N3–H4": 1.03, "N3–H5": 1.03}, "bader_charge_e": -0.83, "bader_charges_e": {"N1": -0.91, "H2": 0.09, "N3": -0.74, "H4": 0.38, "H5": 0.36}, "work_function_eV": {"clean": 4.27, "with_it": 3.83}, "d_band_centre_of_the_bonded_atoms_when_clean_eV": -0.17, "largest_move_of_a_slab_atom_Å": 0.15, "wavenumbers_cm-1": "949i 155 274 306 345 406 511 603 819 1054 1157 1276 1515 3200 3344", "structure_Å": "N1 0.00 0.00 0.66; H2 -0.82 0.95 0.53; N3 0.91 0.46 1.70; H4 0.97 -0.26 2.43; H5 0.56 1.34 2.11; Mo(s) -0.15 1.06 -1.39; Mo(s) 0.70 -1.48 -0.68; Mo(s) -1.91 -0.88 0.03; Mo(s) 2.47 0.66 0.05"}}, "run_times": ["a search for a fragment's poses with the learned potential PET-MAD (89 atoms): 206 s on 16 vCPUs (Intel Xeon).", "a search for a step's saddles with the learned potential PET-MAD (89 atoms): 323 s on 16 vCPUs (AMD EPYC).", "rev-vdW-DF2 search for a saddle and its ends in our DFT code, with the learned potential PET-MAD choosing the steps (89 atoms): 1,026 s on 16 vCPUs (AMD EPYC).", "rev-vdW-DF2 relaxation of a slab in our DFT code (84 atoms): 71 s on 16 vCPUs (Intel Xeon).", "rev-vdW-DF2 single point on a slab in our DFT code, with a search for lower electronic states, 3 runs (84 to 89 atoms): 55 to 929 s each on 16 vCPUs (AMD EPYC, Intel Xeon).", "r²SCAN+rVV10 single point on a slab in our DFT code, with a search for lower electronic states, 2 runs (84 to 89 atoms): 183 to 691 s each on 16 vCPUs (AMD EPYC, Intel Xeon).", "optB88-vdW single point on a slab in our DFT code, with a search for lower electronic states, 2 runs (84 to 89 atoms): 79 to 81 s each on 16 vCPUs (AMD EPYC, Intel Xeon).", "RPBE single point on a slab in our DFT code, with a search for lower electronic states, 2 runs (84 to 89 atoms): 59 to 168 s each on 16 vCPUs (AMD EPYC, Intel Xeon).", "searches for saddles and their ends with a learned potential, and not DFT (89 atoms): 19 s on one shared H100.", "rev-vdW-DF2 force constants of an adsorbate by finite differences in our DFT code (89 atoms): 1,058 s on 16 vCPUs (Intel Xeon)."]}